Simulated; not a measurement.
{"formula": "Au13Ga5", "space_group": "Pm", "property": "Mössbauer parameters", "of": {"nucleus": "197Au"}, "method": {"name": "r²SCAN", "program": "dft", "known_error": "Those of linear gold(I) were 11 to 38% too small, and those of square-planar gold(III) up to 1.9 mm/s off, most of all where the measured one is near zero."}, "notes": ["Spin–orbit coupling is left out, which can move the gradients at and beside Au. In our tests it moved some heavy elements' by next to nothing, and Bi's in Bi₂Se₃ by over half.", "Where the asymmetry is near 1, the signs and Vzz's axis say little."], "caution": "Some of these results are doubtful; see the notes after them.", "values": {"sites": {"Au1": {"isomer_shift_mm_per_s": null, "quadrupole_splitting_mm_per_s": 0.84, "Vzz_1e21_V_per_m2": 7.94, "asymmetry": 0.0, "Vzz_axis": "towards a neighbouring Ga"}, "Au2": {"isomer_shift_mm_per_s": null, "quadrupole_splitting_mm_per_s": -0.61, "Vzz_1e21_V_per_m2": -5.37, "asymmetry": 0.65, "Vzz_axis": "along b (towards a neighbouring Au)"}, "Au3": {"isomer_shift_mm_per_s": null, "quadrupole_splitting_mm_per_s": 0.94, "Vzz_1e21_V_per_m2": 8.85, "asymmetry": 0.01, "Vzz_axis": "towards a neighbouring Ga"}, "Au4": {"isomer_shift_mm_per_s": null, "quadrupole_splitting_mm_per_s": 0.96, "Vzz_1e21_V_per_m2": 9.0, "asymmetry": 0.04, "Vzz_axis": "at 52° to its shortest bond (to Ga)"}, "Au5": {"isomer_shift_mm_per_s": null, "quadrupole_splitting_mm_per_s": -0.6, "Vzz_1e21_V_per_m2": -5.36, "asymmetry": 0.61, "Vzz_axis": "along b (towards a neighbouring Au)"}, "Au6": {"isomer_shift_mm_per_s": null, "quadrupole_splitting_mm_per_s": -0.57, "Vzz_1e21_V_per_m2": -5.33, "asymmetry": 0.12, "Vzz_axis": "along b (towards a neighbouring Au)"}, "Au7": {"isomer_shift_mm_per_s": null, "quadrupole_splitting_mm_per_s": 0.55, "Vzz_1e21_V_per_m2": 4.92, "asymmetry": 0.55, "Vzz_axis": "along b (towards a neighbouring Au)"}, "Au8": {"isomer_shift_mm_per_s": null, "quadrupole_splitting_mm_per_s": 0.6, "Vzz_1e21_V_per_m2": 5.0, "asymmetry": 0.95, "Vzz_axis": "at 49° to its shortest bond (to Ga)"}, "Au9": {"isomer_shift_mm_per_s": null, "quadrupole_splitting_mm_per_s": 1.03, "Vzz_1e21_V_per_m2": 9.47, "asymmetry": 0.38, "Vzz_axis": "at 43° to its shortest bond (to Ga)"}, "Au10": {"isomer_shift_mm_per_s": null, "quadrupole_splitting_mm_per_s": -0.67, "Vzz_1e21_V_per_m2": -5.69, "asymmetry": 0.82, "Vzz_axis": "along b (towards a neighbouring Au)"}, "Au11": {"isomer_shift_mm_per_s": null, "quadrupole_splitting_mm_per_s": 1.18, "Vzz_1e21_V_per_m2": 11.0, "asymmetry": 0.22, "Vzz_axis": "at 43° to its shortest bond (to Ga)"}, "Au12": {"isomer_shift_mm_per_s": null, "quadrupole_splitting_mm_per_s": 0.65, "Vzz_1e21_V_per_m2": 5.53, "asymmetry": 0.81, "Vzz_axis": "at 40° to its shortest bond (to Ga)"}, "Au13": {"isomer_shift_mm_per_s": null, "quadrupole_splitting_mm_per_s": 0.82, "Vzz_1e21_V_per_m2": 7.0, "asymmetry": 0.82, "Vzz_axis": "at 43° to its shortest bond (to Ga)"}}}, "structure": {"cell": {"a": 7.809, "b": 2.938, "c": 13.36, "beta": 89.86}, "sites": [["Au", "1a", 0, 0, 0], ["Au", "1a", -0.0127, 0, 0.2862], ["Au", "1a", 0.0616, 0, 0.6374], ["Au", "1a", 0.4932, 0, 0.7796], ["Au", "1a", 0.489, 0, 0.4905], ["Au", "1a", 0.5564, 0, 0.141], ["Au", "1a", 0.8502, 0, 0.8084], ["Au", "1b", 0.1561, 0.5, 0.4495], ["Au", "1b", 0.172, 0.5, 0.8331], ["Au", "1b", 0.2288, 0.5, 0.1437], ["Au", "1b", 0.6427, 0.5, 0.9538], ["Au", "1b", 0.6571, 0.5, 0.3272], ["Au", "1b", 0.7265, 0.5, 0.6303], ["Ga", "1a", 0.3479, 0, 0.9724], ["Ga", "1a", 0.3435, 0, 0.3063], ["Ga", "1a", 0.8462, 0, 0.4734], ["Ga", "1b", 0.3467, 0.5, 0.6386], ["Ga", "1b", 0.8454, 0.5, 0.1377]], "relaxed_in": "r²SCAN", "starting_structure": "a guess, made by putting other elements into another crystal's structure, and relaxing or resizing it with learned potentials"}, "ground_state": {"method": "r²SCAN", "program": "dft", "energy_above_hull_meV_per_atom": 59, "magnetic_order": "none"}, "notes_on_the_results": {"notes": ["The parameters are for atoms at rest. Velocities are for the γ ray of 77.3 keV. The splitting has the sign of eQVzz, for the ground level's tabulated quadrupole moment Q of +547 mb (Stone, IAEA, INDC(NDS)-0833, 2021). A site's number counts its element's sites in the structure's order.", "At Au1 the isomer shift comes out as +0.48 mm/s.", "At Au2 the isomer shift comes out as +0.38 mm/s.", "At Au3 the isomer shift comes out as +0.39 mm/s.", "At Au4 the isomer shift comes out as +0.28 mm/s.", "At Au5 the isomer shift comes out as +0.38 mm/s.", "At Au5, a coarser mesh of k-points changes the quadrupole splitting by 0.05 mm/s.", "At Au6 the isomer shift comes out as +0.27 mm/s.", "At Au6, a coarser mesh of k-points changes the quadrupole splitting by 0.04 mm/s.", "At Au7 the isomer shift comes out as −0.55 mm/s.", "At Au7, a coarser mesh of k-points changes the quadrupole splitting by 0.05 mm/s.", "At Au8 the isomer shift comes out as −0.24 mm/s.", "At Au8, a coarser mesh of k-points changes the quadrupole splitting by 0.06 mm/s.", "At Au9 the isomer shift comes out as −0.50 mm/s.", "At Au10 the isomer shift comes out as −0.11 mm/s.", "At Au11 the isomer shift comes out as −0.34 mm/s.", "At Au12 the isomer shift comes out as −0.26 mm/s.", "At Au13 the isomer shift comes out as −0.47 mm/s.", "By Löwdin's projections in the DFT code, Au11's d orbitals hold 9.71 electrons, and dxy + dx²−y² − (dxz + dyz)/2 − dz² is +0.03, with z along the axis of Vzz; Au4's d orbitals hold 9.69 electrons, and dxy + dx²−y² − (dxz + dyz)/2 − dz² is +0.03, with z along the axis of Vzz; Au9's d orbitals hold 9.72 electrons, and dxy + dx²−y² − (dxz + dyz)/2 − dz² is +0.03, with z along the axis of Vzz. These counts move charge from anions to cations, so they compare only between sites with like neighbours, and to about 0.03 electron. A positive imbalance makes Vzz more positive, but uneven p orbitals, which aren't counted, often outweigh it.", "The isomer shift is against a source in Pt, from the density at the nucleus by a straight line that is fitted to the measured shifts of 12 sites. It misses those by nearly a fifth of their range, so the shift isn't given as a value."]}, "run_times": {"this_property": ["r²SCAN single point with electric field gradients (18 atoms, 616 k-points): 2.3 min on 16 vCPUs (Intel Xeon).", "r²SCAN single point with electric field gradients on a coarser k-mesh as a check (18 atoms, 300 k-points): 2.6 min on 4 vCPUs (Intel Xeon).", "r²SCAN single point (18 atoms, 300 k-points): 73 s on 16 vCPUs (Intel Xeon).", "Together these used 66 vCPU-minutes."]}}